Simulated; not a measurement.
{"formula": "HfNb2Mo3", "space_group": "P4/mmm", "property": "Bader charges", "method": {"name": "r²SCAN, with Bader's analysis of the density", "program": "our DFT code", "known_error": "In our tests on over 100 crystals, our DFT code's and VASP's mean charges of an element differed by 0.01 e in the median, and by about 0.3 e at most, in perchlorates, where our DFT code's match a calculation with all the electrons."}, "notes": ["Sites are numbered by element in the order of the structure's list, and are given only where an element's atoms differ by 0.05 e or more.", "A Bader charge is not an oxidation state: in a salt it's usually smaller, and in an alloy it also counts how the atoms share the space.", "Our own script averages the atoms' charges, and gives any maximum of the density on a bond between two like atoms of a non-metal or metalloid to those atoms.", "Electrons between the atoms, as in an electride, count as an atom's unless the density has a maximum there.", "The values leave out spin–orbit coupling."], "values": {"mean_charges_e": {"Hf": 1.06, "Nb": 0.55, "Mo": -0.72}, "charges_of_unlike_sites_e": {"Mo1": -0.53, "Mo2": -0.82}, "mean_basin_volumes_Å3": {"Hf": 14.7, "Nb": 15.2, "Mo": 19.3}}, "structure": {"cell": {"a": 3.236, "c": 9.82}, "sites": [["Hf", "1a", 0, 0, 0], ["Nb", "2g", 0, 0, 0.3351], ["Mo", "1d", 0.5, 0.5, 0.5], ["Mo", "2h", 0.5, 0.5, 0.1772]], "relaxed_in": "r²SCAN", "starting_structure": "a calculated one from the Alexandria database"}, "ground_state": {"method": "r²SCAN", "program": "our DFT code", "energy_above_hull_meV_per_atom": 66, "magnetic_order": "none"}, "run_times": {"this_property": ["Our DFT code, r²SCAN single point with Bader charges (6 atoms, 864 k-points): 35 s on 4 vCPUs (Intel Xeon)."]}}